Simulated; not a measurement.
{"formula": "K3(HF)2(HSO4)(SO4)", "space_group": "C2", "property": "piezoelectric response", "method": {"name": "r²SCAN, from the Berry phases and stresses of strained cells, the Born charges and the vibrations at Γ, at 0 K", "program": "dft", "known_error": "In our tests of r²SCAN on three crystals like wurtzite, d₃₃ was 2 to 20% from the measured one, and a soft crystal's coefficients, or those whose electrons' and atoms' parts largely cancel, can be much further off."}, "notes": ["The H nuclei's zero-point motion is left out, and can change the response greatly where a hydrogen bond is short or a group of atoms turns easily.", "The coefficients are the independent ones of one domain, in Voigt's notation, with x along a and y in the plane of a and b. e is for a held strain, and d for a free crystal. Both change sign in the inverted crystal.", "The remaining notes are on the crystal's structure and ground state.", "The gap in r²SCAN is typically 20 to 30% too narrow, by our tests."], "caution": "Some of these results are doubtful; see the notes after them.", "values": {"largest_longitudinal_e_C_per_m2": null, "largest_longitudinal_d_pC_per_N": null, "largest_shear_d_pC_per_N": null, "size_of_hydrostatic_d_pC_per_N": null, "largest_longitudinal_g_mV_m_per_N": null, "largest_thickness_coupling_k2_percent": null, "largest_shear_thickness_coupling_k2_percent": null, "largest_clamped_film_e31f_C_per_m2": null, "largest_harvesting_figure_GPa": null, "e_C_per_m2": null, "d_pC_per_N": null}, "structure": {"cell": {"a": 20.543, "b": 6.138, "c": 8.217, "beta": 109.89}, "sites": [["K", "2a", 0, 0, 0], ["K", "2b", 0, 0.227, 0.5], ["K", "4c", 0.16, 0.4495, 0.0707], ["K", "4c", 0.2283, 0.4575, 0.6632], ["H", "4c", 0.0061, 0.4783, 0.1759], ["H", "4c", 0.0816, 0.7635, 0.6523], ["H", "4c", 0.1335, 0.1098, 0.3646], ["S", "4c", 0.0996, 0.7257, 0.3572], ["S", "4c", 0.1524, 0.9511, 0.862], ["O", "4c", 0.0572, 0.6292, 0.1868], ["O", "4c", 0.0789, 0.8552, 0.7521], ["O", "4c", 0.0802, 0.9607, 0.3566], ["O", "4c", 0.0833, 0.6119, 0.4976], ["O", "4c", 0.1452, 0.9946, 0.0297], ["O", "4c", 0.163, 0.1478, 0.7754], ["O", "4c", 0.1729, 0.7065, 0.3778], ["O", "4c", 0.2032, 0.7803, 0.8703], ["F", "4c", 0.0298, 0.36, 0.8373], ["F", "4c", 0.1695, 0.2215, 0.3676]], "relaxed_in": "r²SCAN", "starting_structure": "a measured one from the Crystallography Open Database"}, "ground_state": {"method": "r²SCAN", "program": "dft", "energy_above_hull_meV_per_atom": 0, "magnetic_order": "none"}, "notes_on_the_results": {"notes": ["The numbers that follow are only as calculated, and are too unsure to count as results. A small error in the forces would change the coefficients e by more than a quarter, mostly through the vibration at 33 cm⁻¹. That vibration's kinetic energy is 56% O and 30% K.", "Piezoelectric stress coefficients, with x along a and y in the plane of a and b: e₁₄ = 0.09, e₁₆ = −0.18, e₂₁ = −0.11, e₂₂ = −0.06, e₂₃ = 0.01, e₂₅ = −0.04, e₃₄ = 0.24 and e₃₆ = −0.17 C/m². Strain coefficients, for a free crystal, as calculated but too unsure to count: d₁₄ = 5.6, d₁₆ = −12.8, d₂₁ = −2.3, d₂₂ = −1.4, d₂₃ = 1.8, d₂₅ = −4.6, d₃₄ = 16.1 and d₃₆ = −11.9 pC/N.", "Elastic constants, with the atoms free and no field: C₁₁ = 41.2, C₁₂ = 21.5, C₁₃ = 12.8, C₂₂ = 40.0, C₂₃ = 17.8, C₃₃ = 33.5, C₄₄ = 14.5, C₅₅ = 8.8, C₆₆ = 13.7, C₁₅ = 1.1, C₂₅ = −2.1, C₃₅ = −1.3 and C₄₆ = −0.3 GPa.", "The longitudinal e is largest in size along (x, y, z) = (0.78, 0.62, 0.10), at −0.20 C/m². Of that, +0.07 comes from the electrons with the atoms held, and −0.27 from the atoms' shifts.", "The coupling k² of a plate's longitudinal thickness vibration is too unsure to count as a result, since a strain or a vibration is so soft that a small error in its stiffness would change it by more than a quarter. A shear thickness vibration's k² is too unsure to count as a result, since a small error in the forces would change it by more than a quarter.", "A clamped film's transverse coefficient e₃₁,f is too unsure to count as a result, since a small error in the forces would change it by more than a quarter.", "The strain coefficients d are too unsure to count one by one, since together they would change by more than a quarter with C₁₁, C₂₂, … C₆₆ each 1 GPa stiffer and the vibrations stiffer by their likely error. Most of that change comes from the vibrations, the lowest of which is at 33 cm⁻¹. So stiffened, the largest longitudinal d would be 5.0 pC/N and the largest shear coefficient would be 13.4 pC/N. A plate's largest voltage coefficient g is less sensitive, and is 129 mV m/N in size, with the field along (x, y, z) = (−0.22, 0.57, 0.79). The hydrostatic coefficient, which is the polarisation that an equal pressure on all sides gives, is less sensitive, and is 1.9 pC/N in size. For a field along the polar axis, in whichever sense gives the larger result, the least of the three principal strain coefficients is −2.8 pC/N.", "Those oversensitive figures came out as follows: the longitudinal k² 1.7%, the shear k² 6.8%, e₃₁,f 0.34 C/m², e₃₁,f²/ε 1.7 GPa, the largest longitudinal d 7.0 pC/N and the largest shear coefficient 23.5 pC/N."]}, "run_times": {"this_property": ["r²SCAN DFPT Γ-point phonons, permittivity and Born charges with their ground state (36 atoms, 24 k-points, further k-points of its own for the field's response): 2.6 min on 16 vCPUs (Intel Xeon).", "r²SCAN single point with Berry-phase polarisation, 9 runs (36 atoms, 48 k-points): 12 to 35 s each on 16 vCPUs (Intel Xeon), summing to 3.4 min.", "Together these used 97 vCPU-minutes."]}}